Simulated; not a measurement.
{"formula": "Sc3TeSe2", "space_group": "Immm", "property": "relaxed structure and formation energy", "method": {"name": "r²SCAN", "program": "dft", "known_error": "On compounds other than oxides and halides in our tests, it missed measured formation enthalpies by 0.06 eV per atom and volumes by 1.6% on average. Its competing phases and elements may have used any of our builds. Put on one zero, their energies agreed within 0.13 meV per atom in nine of ten, but about one magnetic run in fifty ended in another state."}, "notes": ["A learned potential took the relaxation's first steps, and DFT finished it. No distortion of lower symmetry was looked for, except any that an order of spins or orbitals brings, so the crystal may be unstable against one.", "The values with spin–orbit coupling rest on a further run, with no atom moved. All the others leave it out.", "The hull is built from a list of measured and predicted phases of these elements, in the same method. Most of those were relaxed by a learned potential and then loosely by DFT, which in a few left the potential's cell as it was.", "In our tests the cohesive energies of 22 transition metals missed by 0.4 eV per atom on average, and a compound carries its elements' errors in proportion.", "The states at the Fermi level are averaged over about 0.1 eV.", "A label such as Sc1 counts that element's sites, in the structure's order.", "Our list of phases has no other structure of this formula, so none was compared."], "structure": {"cell": {"a": 3.963, "b": 5.627, "c": 11.894}, "sites": [["Sc", "2a", 0, 0, 0], ["Sc", "4i", 0, 0, 0.3135], ["Te", "2d", 0.5, 0, 0.5], ["Se", "4j", 0.5, 0, 0.1616]], "relaxed_in": "r²SCAN", "before_relaxation": {"source": "a calculated one from the Alexandria database", "space_group": "Immm", "cell": {"a": 3.976, "b": 5.621, "c": 11.943}, "sites": [["Sc", "2a", 0, 0, 0], ["Sc", "4i", 0, 0, 0.3138], ["Te", "2d", 0.5, 0, 0.5], ["Se", "4j", 0.5, 0, 0.1613]]}}, "values": {"formation_energy_eV_per_atom": -1.596, "energy_above_hull_meV_per_atom": 89, "cohesive_energy_eV_per_atom": 4.83, "band_gap_eV": 0.0, "states_at_fermi_level_per_eV_per_atom": 0.64, "unenhanced_sommerfeld_coefficient_mJ_per_K2_per_mol_of_atoms": 1.51, "density_g_per_cm3": 5.26, "volume_Å3_per_atom": 22.1, "magnetic_order": "none", "formation_energy_with_spin_orbit_eV_per_atom": -1.592, "band_gap_with_spin_orbit_eV": 0.0, "states_at_fermi_level_with_spin_orbit_per_eV_per_atom": 0.64, "dimensions_of_bonding": 3, "is_polar": false, "nearest_neighbours_Å": {"Sc–Se": 2.68, "Sc–Te": 2.81}, "neighbours": {"Sc1": "4 Se at 2.76 Å and 2 Te at 2.81 Å [ScSe₄Te₂ octahedron]", "Sc2": "4 Se (2 at 2.68 and 2 at 2.83 Å) and 2 Te at 2.97 Å [ScSe₄Te₂ octahedron, angles 84 to 95°]", "Te": "6 Sc (2 at 2.81 and 4 at 2.97 Å)", "Se": "6 Sc (2 at 2.68, 2 at 2.76 and 2 at 2.83 Å)"}, "shortest_distances_of_other_pairs_Å": {"Sc–Sc": 3.73}, "lowest_mixture_of_other_formulas": [{"formula": "Sc2TeSe", "space_group": "P6_3/mmc", "share_of_atoms": 0.667, "formation_energy_eV_per_atom": -1.611, "structure_is_by_analogy": true}, {"formula": "ScSe", "space_group": "P6_3/mmc", "share_of_atoms": 0.333, "formation_energy_eV_per_atom": -1.836, "structure_is_by_analogy": true}], "energy_above_that_mixture_meV_per_atom": 89}, "notes_on_the_results": {"notes": ["Through its 2 Te and 4 Se, each Sc shares edges with 12 Sc, and corners with 6 Sc (Sc–Se/Te–Sc 168 to 180°).", "The formation energy is relative to hcp Sc (ferromagnetic in r²SCAN, unlike the real metal; the moments lower that metal by about 40 meV per Sc atom), trigonal Te and trigonal Se.", "The ScSe in the mixture lies 33 meV per atom below a measured form, which is in space group Fm-3m (COD 1537916).", "No lower state came from starting with parallel or opposed spins."]}, "run_times": {"relaxation_and_ground_state": ["The learned potential PET-MAD, first guess at the structure, which DFT may not use (6 atoms): 14 s on 4 vCPUs (AMD EPYC).", "r²SCAN single point, 12 runs: from 7 s (6 atoms, 243 k-points, light settings) to 27 s (12 atoms, 150 k-points, spin-polarised, light settings) on 4 vCPUs (AMD EPYC), summing to 2.6 min.", "r²SCAN single point, 2 runs (12 atoms, spin-polarised, light settings): 14 s (150 k-points) and 17 s (200 k-points) on 16 vCPUs (AMD EPYC).", "r²SCAN relaxation (6 atoms, 320 k-points, 5 steps): 26 s on 4 vCPUs (AMD EPYC).", "r²SCAN single point with band energies (6 atoms, 320 k-points, bands at 249 k-points): 10 s on 16 vCPUs (AMD EPYC).", "r²SCAN single point with density of states (6 atoms, 135 k-points, 1,080-point k-mesh for the density of states): 13 s on 4 vCPUs (AMD EPYC).", "r²SCAN+SOC single point with density of states (6 atoms, 135 k-points, 1,080-point k-mesh for the density of states): 16 s on 16 vCPUs (AMD EPYC).", "Together these used 29 vCPU-minutes."]}}